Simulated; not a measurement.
{"material": "amorphous SiO₂/largely crystalline HfO₂ with an oxide layer of 50% Gd and 50% Y", "family": "dipole layers between amorphous silica and largely crystalline hafnia", "design": {"dopant": "Y", "codopant": "Gd", "share": 50}, "added_cations_1e14_per_cm2": {"Gd": 3.63, "Y": 3.63}, "method": "Learned potentials made this structure. NEP89 quenched the two films, and PET-MAD relaxed them, and then, with every mass set to 25 u, melted the middle of the stack at 5000 K, held it at 3200 K for 4.5 ps, cooled it to 1400 K in 9 ps and then to 100 K, and relaxed it. r²SCAN in VASP at 420 eV (PAW, Γ point, dipole correction) then relaxed it for up to 12 steps, towards 0.12 eV/Å. Atoms tagged 0 stayed where the potentials put them, and those tagged 2 moved as one body. A threshold shift is the vacuum step of a blank, which is the same stack with a layer of HfO₂, less this stack's. The learned potential is poor for open 4f shells, so it melted Y in place of Gd, and only the DFT relaxation tells the two apart. There Gd is trivalent, with its 4f electrons held in the core, so their levels are left out of the gap. Our DFT code has no PAW file of Eu, Gd or Yb with 4f in the core, so VASP calculated these cells. The undoped ones are our DFT code's.", "check_against_measurements": "This method missed its check: for six elements, differences between mean shifts were 0.32 V off, where 0.25 was allowed and predicting no change gives 0.44. That supports a large change's direction, and not its size. The other quantities are unchecked. Measured with Gd alone, in other stacks: about −0.35 V from a cap of unknown dose, though +0.11 V without the gate's silicon overlayer (Caraveo-Frescas et al., Applied Physics Letters, 2012). Measured with Y alone, in other stacks: −0.14 V for 0.1 nm of its oxide, and −0.22 V for 0.7 nm (Zheng et al., IEEE Transactions on Electron Devices, 2022).", "limits": "There is no silicon channel, gate metal or fixed charge, and the layer was put at the interface by hand. The potentials have no explicit long-range electrostatics. PET-MAD's energies favour large dipoles more than r²SCAN's do, so it probably exaggerates differences between layers. The slab's free faces can set its gap. The melt's height is fixed by an assumed volume for each oxide, which the added thickness mostly repeats.", "note": "This is one small glass. Its step scatters from glass to glass by 0.6 to 1.2 V, depending on the layer, so only the mean of many is a prediction. A state's shares are of its weight inside VASP's PAW spheres, and another division would give other shares.", "zero_of_the_shifts": "The blank only adds HfO₂ to HfO₂, which should shift nothing, yet its vacuum step lies 0.26 ± 0.05 V from that of the stack with no layer, for an unknown cause. So the zero of these shifts is unsure by about that much, and those from the blank were mostly more negative than the measured ones.", "threshold_shift_of_all_cells_V": {"mean": -0.5, "standard_error": 0.072, "cells": 128, "mean_from_the_stack_with_no_layer": -0.236}, "r2SCAN": {"vacuum_step_hafnia_less_silica_eV": -1.514, "slab_gap_eV": 4.349, "highest_filled_state_shares": {"O": 0.9, "Si": 0.0, "Hf": 0.03, "Gd": 0.01, "Y": 0.05}, "lowest_empty_state_shares": {"O": 0.13, "Si": 0.0, "Hf": 0.86, "Gd": 0.0, "Y": 0.01}, "threshold_shift_V": 0.086, "largest_force_left_eV_per_angstrom": 0.166, "dopants": {"Gd": {"effective_coordination_number": 5.14, "oxygen_bond_angstrom": 2.284, "share_of_its_oxygens_on_Si": 0.39, "share_of_its_oxygens_on_Hf": 0.61}, "Y": {"effective_coordination_number": 4.86, "oxygen_bond_angstrom": 2.236, "share_of_its_oxygens_on_Si": 0.39, "share_of_its_oxygens_on_Hf": 0.61}}, "Si_O_Si_bridges": 40, "oxygens_on_one_Si": 16, "O_O_bonds": 0}, "structure_from_the_learned_potentials": {"cell_angstrom": [10.5, 10.5, 29.0], "elements": "O Si Si Si O O O Si O O O Si Si O Si O Si Si Si O Si O O Si O O O Si Si O O O O O Si O O Si O O Si O O O O Si O O Si O O O O Si O Si O O O Si Si O O Si O O O O O O O O O O O O O O O Hf O O O Hf O O O Hf O O Hf O Hf O O O O Hf O O O Hf O O Hf O O Hf Hf Hf O O O Hf O Hf O O O O O Hf Hf Hf Hf O O O Hf Hf O O Hf O O O Hf Hf Hf O Hf O O O Gd Y O O Gd O O O O Gd O O Y O Gd O Y O O Y", "tags": "00111100000110111001000110100110001110100111110011010100111110001101111012212111111212121221211121122221122121122121221212122111122212221121222111111111111111111111", "positions_angstrom": [[3.377, 3.662, 5.736], [4.443, 4.417, 6.72], [6.989, 6.409, 8.924], [2.836, 8.965, 15.687], [10.36, 7.765, 12.086], [10.472, 3.564, 12.181], [4.053, 10.207, 8.185], [3.452, 9.07, 7.182], [10.32, 10.194, 5.55], [0.429, 7.787, 6.833], [9.6, 4.135, 7.047], [4.189, 8.198, 11.974], [4.355, 9.95, 9.785], [0.727, 4.237, 5.092], [6.526, 3.06, 11.751], [3.642, 0.724, 10.486], [2.746, 5.609, 11.811], [1.226, 7.245, 8.181], [0.24, 4.218, 8.166], [1.374, 5.858, 11.028], [5.361, 7.169, 6.664], [0.87, 9.965, 8.004], [9.397, 2.346, 5.059], [9.299, 6.31, 15.0], [1.085, 1.288, 9.639], [4.699, 8.564, 6.278], [6.489, 1.551, 12.374], [9.644, 3.925, 5.46], [10.428, 0.563, 8.68], [3.242, 6.991, 12.5], [9.212, 0.215, 9.647], [4.219, 6.012, 6.597], [7.773, 5.666, 7.692], [6.551, 6.678, 5.672], [2.077, 1.004, 10.869], [6.25, 4.122, 12.915], [10.151, 3.628, 9.538], [0.819, 9.331, 6.504], [5.451, 3.048, 10.524], [2.749, 7.837, 8.02], [1.814, 3.294, 5.939], [9.358, 5.669, 10.825], [1.414, 10.364, 11.818], [4.391, 9.448, 12.967], [7.595, 9.215, 12.087], [1.452, 3.221, 12.829], [6.019, 4.172, 6.327], [0.948, 5.666, 8.277], [6.748, 8.478, 10.939], [5.955, 9.711, 10.105], [9.992, 1.498, 7.426], [2.39, 4.558, 12.994], [1.41, 1.772, 5.528], [4.821, 4.32, 9.717], [2.364, 9.515, 6.054], [7.235, 5.285, 6.182], [5.638, 7.525, 11.641], [2.292, 2.341, 11.763], [0.401, 7.706, 9.529], [9.524, 4.064, 10.966], [0.071, 6.795, 10.841], [4.112, 3.984, 8.245], [5.928, 7.349, 8.192], [10.37, 1.303, 5.845], [6.161, 5.235, 9.642], [8.119, 3.193, 11.188], [1.483, 3.366, 7.537], [7.636, 7.49, 9.961], [3.618, 8.682, 10.507], [0.233, 5.545, 15.194], [3.761, 5.041, 10.69], [8.346, 4.826, 5.066], [8.682, 1.364, 20.134], [3.411, 5.311, 22.124], [10.41, 0.06, 22.121], [10.234, 4.039, 17.964], [6.91, 7.838, 21.933], [5.298, 1.516, 20.325], [2.256, 4.222, 16.443], [3.365, 5.487, 19.755], [5.699, 2.827, 15.513], [1.983, 3.847, 19.757], [5.159, 8.453, 18.522], [10.411, 3.837, 23.509], [1.666, 6.62, 20.218], [8.659, 2.543, 23.881], [10.283, 6.642, 18.041], [1.66, 1.174, 22.403], [1.673, 1.299, 20.239], [5.16, 7.796, 23.889], [3.411, 3.836, 23.506], [3.602, 7.529, 15.726], [5.162, 1.173, 22.403], [6.772, 6.332, 18.252], [3.593, 1.218, 18.119], [0.054, 1.503, 18.109], [3.409, 2.584, 21.92], [8.89, 0.08, 18.502], [8.711, 0.263, 16.497], [1.664, 4.983, 23.94], [3.41, 0.058, 22.118], [8.661, 6.429, 22.421], [1.66, 2.543, 23.874], [6.929, 1.085, 18.194], [5.317, 7.07, 16.872], [8.661, 10.24, 23.937], [10.411, 5.313, 22.128], [6.63, 7.644, 19.736], [10.41, 9.093, 23.516], [0.442, 9.293, 13.129], [3.788, 10.28, 15.706], [5.161, 2.542, 23.875], [10.403, 2.588, 21.922], [8.601, 5.25, 18.283], [5.161, 4.982, 23.939], [10.41, 7.566, 19.765], [10.402, 7.84, 21.934], [8.658, 7.797, 23.895], [0.014, 9.438, 19.157], [6.909, 2.586, 21.921], [3.62, 6.025, 17.887], [8.66, 1.176, 22.406], [7.055, 2.581, 19.684], [5.163, 6.425, 22.417], [6.912, 3.835, 23.509], [5.537, 5.422, 15.757], [5.059, 6.392, 20.376], [8.495, 3.153, 15.196], [7.039, 4.577, 14.69], [3.411, 9.091, 23.512], [6.913, 5.311, 22.125], [1.662, 10.238, 23.934], [0.061, 2.924, 19.634], [5.16, 10.238, 23.935], [1.658, 7.797, 23.887], [8.662, 4.984, 23.941], [7.385, 1.961, 16.302], [3.486, 2.282, 19.828], [6.911, 9.091, 23.515], [4.567, 3.846, 19.136], [1.661, 6.426, 22.417], [6.912, 0.058, 22.121], [3.408, 7.836, 21.932], [8.623, 6.632, 20.172], [7.96, 9.385, 14.8], [4.3, 3.908, 16.858], [8.35, 5.788, 13.786], [6.422, 0.452, 15.265], [0.303, 3.397, 15.875], [1.969, 8.825, 17.083], [1.778, 9.009, 14.498], [9.432, 0.011, 13.447], [7.831, 9.074, 19.114], [5.343, 10.237, 17.336], [8.671, 3.902, 19.943], [9.546, 7.91, 14.928], [8.422, 0.637, 11.573], [1.28, 2.456, 14.212], [4.844, 0.796, 13.859], [7.28, 3.533, 17.824], [1.679, 6.372, 16.675], [8.357, 5.701, 16.234], [6.36, 8.492, 16.086], [1.685, 0.088, 18.321]]}, "structure_after_r2SCAN": {"cell_angstrom": [10.5, 10.5, 29.0], "elements": "O Si Si Si O O O Si O O O Si Si O Si O Si Si Si O Si O O Si O O O Si Si O O O O O Si O O Si O O Si O O O O Si O O Si O O O O Si O Si O O O Si Si O O Si O O O O O O O O O O O O O O O Hf O O O Hf O O O Hf O O Hf O Hf O O O O Hf O O O Hf O O Hf O O Hf Hf Hf O O O Hf O Hf O O O O O Hf Hf Hf Hf O O O Hf Hf O O Hf O O O Hf Hf Hf O Hf O O O Gd Y O O Gd O O O O Gd O O Y O Gd O Y O O Y", "tags": "00111100000110111001000110100110001110100111110011010100111110001101111012212111111212121221211121122221122121122121221212122111122212221121222111111111111111111111", "positions_angstrom": [[3.377, 3.662, 5.736], [4.443, 4.417, 6.72], [6.993, 6.414, 8.923], [2.665, 9.303, 15.506], [10.214, 7.795, 12.025], [10.499, 3.539, 12.129], [4.053, 10.207, 8.185], [3.452, 9.07, 7.182], [10.32, 10.194, 5.55], [0.429, 7.787, 6.833], [9.6, 4.135, 7.047], [4.173, 8.195, 11.978], [4.351, 9.926, 9.779], [0.727, 4.237, 5.092], [6.494, 3.16, 11.672], [3.614, 0.67, 10.53], [2.74, 5.618, 11.796], [1.226, 7.245, 8.181], [0.24, 4.218, 8.166], [1.349, 5.914, 11.079], [5.361, 7.169, 6.664], [0.87, 9.965, 8.004], [9.397, 2.346, 5.059], [9.097, 6.691, 14.691], [1.056, 1.277, 9.696], [4.699, 8.564, 6.278], [6.419, 1.666, 12.322], [9.644, 3.925, 5.46], [10.428, 0.563, 8.68], [3.265, 6.968, 12.523], [9.176, 0.173, 9.568], [4.219, 6.012, 6.597], [7.773, 5.666, 7.692], [6.551, 6.678, 5.672], [2.029, 0.888, 10.916], [6.164, 4.317, 12.703], [10.16, 3.594, 9.522], [0.819, 9.331, 6.504], [5.422, 3.05, 10.444], [2.749, 7.837, 8.02], [1.814, 3.294, 5.939], [9.361, 5.656, 10.768], [1.373, 10.203, 11.774], [4.343, 9.494, 12.915], [7.56, 9.283, 12.068], [1.435, 3.186, 12.854], [6.019, 4.172, 6.327], [0.948, 5.666, 8.277], [6.745, 8.474, 10.946], [5.955, 9.714, 10.101], [9.992, 1.498, 7.426], [2.436, 4.483, 12.917], [1.41, 1.772, 5.528], [4.801, 4.352, 9.693], [2.364, 9.515, 6.054], [7.235, 5.285, 6.182], [5.64, 7.547, 11.678], [2.299, 2.134, 11.952], [0.395, 7.716, 9.513], [9.532, 4.061, 10.933], [0.037, 6.818, 10.824], [4.112, 3.984, 8.245], [5.928, 7.349, 8.192], [10.37, 1.303, 5.845], [6.145, 5.259, 9.646], [8.098, 3.237, 11.134], [1.483, 3.366, 7.537], [7.634, 7.496, 9.969], [3.637, 8.631, 10.477], [0.037, 5.942, 14.856], [3.721, 5.067, 10.641], [8.346, 4.826, 5.066], [8.514, 1.795, 19.802], [3.251, 5.746, 21.754], [10.25, 0.495, 21.751], [10.168, 4.611, 17.758], [6.75, 8.273, 21.563], [5.112, 1.934, 19.962], [2.025, 4.664, 16.149], [3.195, 5.943, 19.439], [5.527, 3.276, 15.288], [1.835, 4.298, 19.464], [5.019, 8.852, 18.269], [10.251, 4.272, 23.139], [1.478, 7.066, 19.862], [8.499, 2.978, 23.511], [10.067, 7.167, 17.686], [1.5, 1.609, 22.033], [1.503, 1.754, 19.852], [4.999, 8.231, 23.519], [3.251, 4.271, 23.136], [3.482, 7.914, 15.491], [5.002, 1.608, 22.033], [6.632, 6.735, 17.968], [3.391, 1.815, 17.703], [-0.188, 2.052, 17.727], [3.249, 3.02, 21.55], [8.703, 0.517, 18.172], [8.484, 0.66, 16.181], [1.504, 5.418, 23.57], [3.25, 0.493, 21.748], [8.5, 6.864, 22.05], [1.5, 2.978, 23.504], [6.751, 1.512, 17.898], [5.14, 7.447, 16.636], [8.501, 10.675, 23.567], [10.251, 5.748, 21.758], [6.491, 8.069, 19.415], [10.249, 9.528, 23.146], [0.155, 9.351, 13.077], [3.503, 10.681, 15.408], [5.0, 2.977, 23.505], [10.243, 3.023, 21.552], [8.45, 5.71, 18.009], [5.001, 5.417, 23.569], [10.256, 8.07, 19.392], [10.241, 8.275, 21.564], [8.498, 8.232, 23.525], [-0.134, 9.952, 18.783], [6.749, 3.021, 21.551], [3.43, 6.429, 17.577], [8.5, 1.611, 22.036], [6.886, 3.014, 19.345], [5.002, 6.86, 22.047], [6.752, 4.27, 23.138], [5.361, 5.833, 15.502], [4.912, 6.818, 20.033], [8.28, 3.533, 14.903], [6.843, 4.961, 14.462], [3.25, 9.526, 23.142], [6.752, 5.746, 21.755], [1.502, 10.673, 23.564], [-0.107, 3.391, 19.331], [4.999, 10.673, 23.565], [1.498, 8.232, 23.517], [8.502, 5.419, 23.571], [7.159, 2.35, 16.003], [3.32, 2.751, 19.483], [6.75, 9.526, 23.145], [4.414, 4.306, 18.847], [1.5, 6.861, 22.047], [6.751, 0.493, 21.751], [3.248, 8.271, 21.562], [8.504, 7.068, 19.839], [7.644, 9.773, 14.487], [4.058, 4.299, 16.553], [8.109, 6.178, 13.51], [6.113, 0.861, 15.036], [0.028, 3.764, 15.696], [1.941, 9.235, 16.98], [1.496, 9.134, 14.441], [9.347, 0.317, 13.184], [7.71, 9.486, 18.798], [5.111, 10.664, 17.074], [8.506, 4.334, 19.635], [9.332, 8.302, 14.609], [8.269, 0.732, 11.374], [1.208, 2.57, 14.297], [4.49, 1.035, 13.507], [7.189, 3.942, 17.517], [1.461, 6.762, 16.374], [8.207, 6.064, 15.954], [6.153, 8.885, 15.85], [1.483, 0.644, 17.874]]}, "run_times": ["melt and quench of 2 cells with the learned potential PET-MAD, 64 runs (164 atoms): 1,919 to 4,267 s each on 4 vCPUs (AMD EPYC, Intel Xeon).", "r²SCAN relaxation in VASP, 128 runs (164 atoms): 941 to 3,904 s each on 16 vCPUs (AMD EPYC, Intel Xeon).", "HSE06 single point in VASP, 4 runs (164 atoms): 1,253 to 2,311 s each on 16 vCPUs (AMD EPYC, Intel Xeon)."]}